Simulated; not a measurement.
{"material": "β-Al₀.₅Ga₁.₅O₃/β-Al₁.₂₅Ga₀.₇₅O₃ on β-Al₀.₅Ga₁.₅O₃(010)", "family": "junctions of β-Ga₂O₃'s alloys", "design": {"substrate": "beta-Al0.5Ga1.5O3", "face": "010", "first": "beta-Al0.5Ga1.5O3", "second": "beta-Al1.25Ga0.75O3"}, "junction": "β-Al₀.₅Ga₁.₅O₃/β-Al₁.₂₅Ga₀.₇₅O₃ on β-Al₀.₅Ga₁.₅O₃(010)", "structure": "β-gallia", "substrate": "β-Al₀.₅Ga₁.₅O₃", "face": "(010)", "method": {"program": "dft", "version": "0.2.0 for most permittivities and relaxations of superlattices", "settings": "PAW at 520 eV. Each layer is relaxed in r²SCAN as a strained bulk crystal. Its band edges are those of a dielectric-dependent hybrid, which is PBE0 with its share of exact exchange set once to the inverse of the layer's electronic permittivity in r²SCAN. r²SCAN adds the shifts from a finer k-mesh and from spin–orbit coupling. The potentials at the atoms of an r²SCAN superlattice line up the two layers, whose middles are held while the interfaces relax, and the barriers are the mean of its two interfaces'."}, "check_against_measurements": {"summary": "The barrier for electrons was compared with 10 measured junctions of β-(Al,Ga)₂O₃ on β-Ga₂O₃ (Bhuiyan et al., 2020, 2021 and 2023; Wakabayashi et al., 2018), each a valence offset from photoemission plus measured gaps, with up to 52% Al, which was rounded to eighths. Its mean error was 0.07 eV in a value and 0.12 eV in a change between two junctions, but nine of the ten come from one laboratory and are uncertain by 0.15 to 0.2 eV, and four are on (100), which isn't offered here since its calculated value depends by up to 0.2 eV on where the alloy's cell is cut. The barrier for holes, on which the type of alignment rests, failed its check, and the face's effect, alloys with In or more Al, other substrates and the gaps are unchecked.", "properties": {"barrier for electrons": {"bar": "met", "least_change_taken_as_resolved": "0.2 eV"}}, "failed": {"barrier for holes": "an error in a change of 0.133 eV, against a bar of 0.06 and 0.125 for predicting no change"}}, "warnings": "An alloy is one small ordered cell, the interfaces are undoped, and the atoms don't vibrate. Whether a layer could be grown, or would relax its strain, separate or take another structure, is untested.", "definitions": "The barrier for electrons is the second layer's conduction edge less the first's, and that for holes is the first's valence edge less the second's. Of the four methods, the last is the result, and the only one that the check against measurements speaks of. The substrate only sets the lattice in the plane. Strain is positive under tension, against a lattice that in an alloy is interpolated linearly between calculated ones.", "barriers_from_the_first_layer_into_the_second_eV": {"r²SCAN": {"electrons": 0.758, "holes": -0.106}, "HSE06": {"electrons": 0.724, "holes": -0.066}, "dielectric-dependent hybrid": {"electrons": 0.826, "holes": 0.119}, "that hybrid with spin–orbit coupling": {"electrons": 0.826, "holes": 0.119}}, "calculated_alignment": "straddling (type I)", "layers": [{"material": "β-Al₀.₅Ga₁.₅O₃", "is_an_ordered_model_of_an_alloy": true, "strains_along_the_cell_vectors_in_the_plane_percent": [0.0, 0.0], "principal_strains_in_the_plane_percent": [-0.0, 0.0], "strain_along_the_growth_percent": -0.35, "mean_bonds_A": {"Al–O": 1.939, "Ga–O": 1.987, "Ga–O in tetrahedra": 1.842}, "electronic_permittivity_r2scan": 3.55, "share_of_exact_exchange": 0.282, "orbitals_of_the_edges_r2scan": {"valence": {"O 2p": 0.984, "Ga 3d": 0.011}, "conduction": {"O 2s": 0.308, "O 2p": 0.046, "Al 3s": 0.074, "Ga 4s": 0.559, "Ga 4p": 0.012}}, "gap_eV": {"r²SCAN": 3.394, "HSE06": 4.526, "dielectric-dependent hybrid": 5.583, "that hybrid with spin–orbit coupling": 5.583}, "structure_before_relaxing_A": {"symbols": ["O", "O", "O", "O", "O", "O", "O", "O", "O", "O", "O", "O", "Al", "Al", "Ga", "Ga", "Ga", "Ga", "Ga", "Ga"], "cell": [[5.761, 0.0, 0.0], [-2.910677, 11.787965, 0.0], [0.0, 0.0, 3.007]], "positions": [[0.153448, 1.945014, 0.0], [2.739896, 2.039318, 0.0], [0.036881, 5.846831, 0.0], [2.813442, 5.941134, 0.0], [0.110427, 9.748647, 0.0], [2.696875, 9.842951, 0.0], [4.26878, 0.047152, 1.5035], [1.565766, 3.854665, 1.5035], [4.152213, 3.948968, 1.5035], [-1.30189, 7.838997, 1.5035], [1.284557, 7.933301, 1.5035], [-1.418457, 11.740813, 1.5035], [2.962416, 4.007908, 0.0], [-0.112093, 7.780057, 0.0], [1.343246, 1.886074, 1.5035], [1.507077, 9.901891, 1.5035], [4.318034, 1.060917, 0.0], [-1.467711, 10.727048, 0.0], [-0.012373, 4.833066, 1.5035], [2.862695, 6.954899, 1.5035]]}, "structure_after_relaxing_A": {"symbols": ["O", "O", "O", "O", "O", "O", "O", "O", "O", "O", "O", "O", "Al", "Al", "Ga", "Ga", "Ga", "Ga", "Ga", "Ga"], "cell": [[5.761, 0.0, 0.0], [-2.910677, 11.787965, 0.0], [0.0, 0.0, 2.996331]], "positions": [[0.148571, 1.977294, -0.0], [2.762828, 2.112978, -0.0], [0.02595, 5.896006, -0.0], [2.824373, 5.89196, 0.0], [0.087495, 9.674987, 0.0], [2.701752, 9.810671, 0.0], [4.266325, 0.030011, 1.498166], [1.598847, 3.895765, 1.498166], [4.111105, 3.992489, 1.498166], [-1.260782, 7.795476, 1.498166], [1.251476, 7.8922, 1.498166], [-1.416002, 11.757954, 1.498166], [2.954173, 4.044732, -0.0], [-0.10385, 7.743233, 0.0], [1.365793, 1.907407, 1.498166], [1.48453, 9.880558, 1.498166], [4.314434, 1.085655, -0.0], [-1.464111, 10.702311, 0.0], [-0.021219, 4.838561, 1.498166], [2.871541, 6.949404, 1.498166]]}}, {"material": "β-Al₁.₂₅Ga₀.₇₅O₃", "is_an_ordered_model_of_an_alloy": true, "strains_along_the_cell_vectors_in_the_plane_percent": [1.25, 1.39], "principal_strains_in_the_plane_percent": [1.23, 1.45], "strain_along_the_growth_percent": -1.18, "mean_bonds_A": {"Al–O": 1.938, "Al–O in tetrahedra": 1.791, "Ga–O in tetrahedra": 1.845}, "electronic_permittivity_r2scan": 3.26, "share_of_exact_exchange": 0.307, "orbitals_of_the_edges_r2scan": {"valence": {"O 2p": 0.98, "Al 3p": 0.006, "Ga 4p": 0.006}, "conduction": {"O 2s": 0.3, "O 2p": 0.068, "Al 3s": 0.231, "Al 3p": 0.006, "Ga 4s": 0.378, "Ga 4p": 0.017}}, "gap_eV": {"r²SCAN": 4.046, "HSE06": 5.184, "dielectric-dependent hybrid": 6.528, "that hybrid with spin–orbit coupling": 6.528}, "structure_before_relaxing_A": {"symbols": ["O", "O", "O", "O", "O", "O", "O", "O", "O", "O", "O", "O", "Al", "Al", "Al", "Al", "Al", "Ga", "Ga", "Ga"], "cell": [[5.761, 0.0, 0.0], [-2.910677, 11.787965, 0.0], [0.0, 0.0, 2.934458]], "positions": [[0.153448, 1.945014, 0.0], [2.739896, 2.039318, 0.0], [0.036881, 5.846831, 0.0], [2.813442, 5.941134, 0.0], [0.110427, 9.748647, 0.0], [2.696875, 9.842951, 0.0], [4.26878, 0.047152, 1.467229], [1.565766, 3.854665, 1.467229], [4.152213, 3.948968, 1.467229], [-1.30189, 7.838997, 1.467229], [1.284557, 7.933301, 1.467229], [-1.418457, 11.740813, 1.467229], [2.962416, 4.007908, 0.0], [-0.112093, 7.780057, 0.0], [1.343246, 1.886074, 1.467229], [1.507077, 9.901891, 1.467229], [4.318034, 1.060917, 0.0], [-1.467711, 10.727048, 0.0], [-0.012373, 4.833066, 1.467229], [2.862695, 6.954899, 1.467229]]}, "structure_after_relaxing_A": {"symbols": ["O", "O", "O", "O", "O", "O", "O", "O", "O", "O", "O", "O", "Al", "Al", "Al", "Al", "Al", "Ga", "Ga", "Ga"], "cell": [[5.761, 0.0, 0.0], [-2.910677, 11.787965, 0.0], [0.0, 0.0, 2.922964]], "positions": [[0.157919, 1.871302, -0.0], [2.769632, 2.034347, -0.0], [0.044249, 5.913835, 0.0], [2.811131, 5.863357, -0.0], [0.12483, 9.739723, -0.0], [2.637988, 9.891467, 0.0], [4.270745, 0.065795, 1.461482], [1.571142, 3.796375, 1.461482], [4.115679, 3.956667, 1.461482], [-1.259775, 7.835107, 1.461482], [1.278035, 7.975623, 1.461482], [-1.405201, 11.796287, 1.461482], [2.937204, 3.982577, -0.0], [-0.06969, 7.78456, 0.0], [1.359475, 1.861633, 1.461482], [1.465246, 9.950975, 1.461482], [4.322882, 1.06915, 0.0], [-1.483114, 10.710113, -0.0], [-0.018018, 4.812134, 1.461482], [2.872873, 6.968622, 1.461482]]}}], "superlattice": {"thicknesses_A": {"β-Al₀.₅Ga₁.₅O₃": 10.5, "β-Al₁.₂₅Ga₀.₇₅O₃": 10.2}, "atoms_held": [2, 5, 9, 12, 16, 19, 22, 25, 29, 32, 36, 39, 44, 47, 50, 53, 58, 61, 64, 67, 71, 74, 78, 81, 85, 88, 93, 96, 100, 103, 107, 110, 113, 116, 121, 124, 127, 130, 135, 138], "structure_before_relaxing_A": {"symbols": ["O", "O", "O", "O", "O", "O", "O", "O", "O", "O", "O", "O", "O", "O", "O", "O", "O", "O", "O", "O", "O", "O", "O", "O", "O", "O", "O", "O", "O", "O", "O", "O", "O", "O", "O", "O", "O", "O", "O", "O", "O", "O", "Al", "Al", "Al", "Al", "Al", "Al", "Al", "Ga", "Ga", "Ga", "Ga", "Ga", "Ga", "Ga", "Ga", "Ga", "Ga", "Ga", "Ga", "Ga", "Ga", "Ga", "Ga", "Ga", "Ga", "Ga", "Ga", "Ga", "O", "O", "O", "O", "O", "O", "O", "O", "O", "O", "O", "O", "O", "O", "O", "O", "O", "O", "O", "O", "O", "O", "O", "O", "O", "O", "O", "O", "O", "O", "O", "O", "O", "O", "O", "O", "O", "O", "O", "O", "O", "O", "Al", "Al", "Al", "Al", "Al", "Al", "Al", "Al", "Al", "Al", "Al", "Al", "Al", "Al", "Al", "Al", "Al", "Ga", "Ga", "Ga", "Ga", "Ga", "Ga", "Ga", "Ga", "Ga", "Ga", "Ga"], "cell": [[5.761, 0.0, 0.0], [-2.910677, 11.787965, 0.0], [0.0, 0.0, 20.717532]], "positions": [[0.148571, 1.977294, -0.0], [0.148571, 1.977294, 2.996331], [0.148571, 1.977294, 5.992662], [0.148571, 1.977294, 8.988993], [2.762828, 2.112978, 2.996331], [2.762828, 2.112978, 5.992662], [2.762828, 2.112978, 8.988993], [0.02595, 5.896006, -0.0], [0.02595, 5.896006, 2.996331], [0.02595, 5.896006, 5.992662], [0.02595, 5.896006, 8.988993], [2.824373, 5.89196, 2.996331], [2.824373, 5.89196, 5.992662], [2.824373, 5.89196, 8.988993], [0.087495, 9.674987, -0.0], [0.087495, 9.674987, 2.996331], [0.087495, 9.674987, 5.992662], [0.087495, 9.674987, 8.988993], [2.701752, 9.810671, 2.996331], [2.701752, 9.810671, 5.992662], [2.701752, 9.810671, 8.988993], [4.266325, 0.030011, 1.498166], [4.266325, 0.030011, 4.494497], [4.266325, 0.030011, 7.490828], [1.598847, 3.895765, 1.498166], [1.598847, 3.895765, 4.494497], [1.598847, 3.895765, 7.490828], [1.598847, 3.895765, 10.487159], [4.111105, 3.992489, 1.498166], [4.111105, 3.992489, 4.494497], [4.111105, 3.992489, 7.490828], [-1.260782, 7.795476, 1.498166], [-1.260782, 7.795476, 4.494497], [-1.260782, 7.795476, 7.490828], [-1.260782, 7.795476, 10.487159], [1.251476, 7.8922, 1.498166], [1.251476, 7.8922, 4.494497], [1.251476, 7.8922, 7.490828], [-1.416002, 11.757954, 1.498166], [-1.416002, 11.757954, 4.494497], [-1.416002, 11.757954, 7.490828], [-1.416002, 11.757954, 10.487159], [2.954173, 4.044732, -0.0], [2.954173, 4.044732, 2.996331], [2.954173, 4.044732, 5.992662], [2.954173, 4.044732, 8.988993], [-0.10385, 7.743233, 2.996331], [-0.10385, 7.743233, 5.992662], [-0.10385, 7.743233, 8.988993], [1.365793, 1.907407, 1.498166], [1.365793, 1.907407, 4.494497], [1.365793, 1.907407, 7.490828], [1.48453, 9.880558, 1.498166], [1.48453, 9.880558, 4.494497], [1.48453, 9.880558, 7.490828], [1.48453, 9.880558, 10.487159], [4.314434, 1.085655, -0.0], [4.314434, 1.085655, 2.996331], [4.314434, 1.085655, 5.992662], [4.314434, 1.085655, 8.988993], [-1.464111, 10.702311, 2.996331], [-1.464111, 10.702311, 5.992662], [-1.464111, 10.702311, 8.988993], [-0.021219, 4.838561, 1.498166], [-0.021219, 4.838561, 4.494497], [-0.021219, 4.838561, 7.490828], [2.871541, 6.949404, 1.498166], [2.871541, 6.949404, 4.494497], [2.871541, 6.949404, 7.490828], [2.871541, 6.949404, 10.487159], [0.157919, 1.871302, 11.94864], [0.157919, 1.871302, 14.871604], [0.157919, 1.871302, 17.794568], [2.769632, 2.034347, 11.94864], [2.769632, 2.034347, 14.871604], [2.769632, 2.034347, 17.794568], [2.769632, 2.034347, 0.0], [0.044249, 5.913835, 11.94864], [0.044249, 5.913835, 14.871604], [0.044249, 5.913835, 17.794568], [2.811131, 5.863357, 11.94864], [2.811131, 5.863357, 14.871604], [2.811131, 5.863357, 17.794568], [2.811131, 5.863357, 0.0], [0.12483, 9.739723, 11.94864], [0.12483, 9.739723, 14.871604], [0.12483, 9.739723, 17.794568], [2.637988, 9.891467, 11.94864], [2.637988, 9.891467, 14.871604], [2.637988, 9.891467, 17.794568], [2.637988, 9.891467, 0.0], [4.270745, 0.065795, 10.487158], [4.270745, 0.065795, 13.410122], [4.270745, 0.065795, 16.333086], [4.270745, 0.065795, 19.25605], [1.571142, 3.796375, 13.410122], [1.571142, 3.796375, 16.333086], [1.571142, 3.796375, 19.25605], [4.115679, 3.956667, 10.487158], [4.115679, 3.956667, 13.410122], [4.115679, 3.956667, 16.333086], [4.115679, 3.956667, 19.25605], [-1.259775, 7.835107, 13.410122], [-1.259775, 7.835107, 16.333086], [-1.259775, 7.835107, 19.25605], [1.278035, 7.975623, 10.487158], [1.278035, 7.975623, 13.410122], [1.278035, 7.975623, 16.333086], [1.278035, 7.975623, 19.25605], [1.505476, 0.008322, 13.410122], [1.505476, 0.008322, 16.333086], [1.505476, 0.008322, 19.25605], [2.937204, 3.982577, 11.94864], [2.937204, 3.982577, 14.871604], [2.937204, 3.982577, 17.794568], [-0.06969, 7.78456, 11.94864], [-0.06969, 7.78456, 14.871604], [-0.06969, 7.78456, 17.794568], [-0.06969, 7.78456, 0.0], [1.359475, 1.861633, 10.487158], [1.359475, 1.861633, 13.410122], [1.359475, 1.861633, 16.333086], [1.359475, 1.861633, 19.25605], [1.465246, 9.950975, 13.410122], [1.465246, 9.950975, 16.333086], [1.465246, 9.950975, 19.25605], [4.322882, 1.06915, 11.94864], [4.322882, 1.06915, 14.871604], [4.322882, 1.06915, 17.794568], [-1.483114, 10.710113, 11.94864], [-1.483114, 10.710113, 14.871604], [-1.483114, 10.710113, 17.794568], [-1.483114, 10.710113, 0.0], [-0.018018, 4.812134, 10.487158], [-0.018018, 4.812134, 13.410122], [-0.018018, 4.812134, 16.333086], [-0.018018, 4.812134, 19.25605], [2.872873, 6.968622, 13.410122], [2.872873, 6.968622, 16.333086], [2.872873, 6.968622, 19.25605]]}, "structure_after_relaxing_A": {"symbols": ["O", "O", "O", "O", "O", "O", "O", "O", "O", "O", "O", "O", "O", "O", "O", "O", "O", "O", "O", "O", "O", "O", "O", "O", "O", "O", "O", "O", "O", "O", "O", "O", "O", "O", "O", "O", "O", "O", "O", "O", "O", "O", "Al", "Al", "Al", "Al", "Al", "Al", "Al", "Ga", "Ga", "Ga", "Ga", "Ga", "Ga", "Ga", "Ga", "Ga", "Ga", "Ga", "Ga", "Ga", "Ga", "Ga", "Ga", "Ga", "Ga", "Ga", "Ga", "Ga", "O", "O", "O", "O", "O", "O", "O", "O", "O", "O", "O", "O", "O", "O", "O", "O", "O", "O", "O", "O", "O", "O", "O", "O", "O", "O", "O", "O", "O", "O", "O", "O", "O", "O", "O", "O", "O", "O", "O", "O", "O", "O", "Al", "Al", "Al", "Al", "Al", "Al", "Al", "Al", "Al", "Al", "Al", "Al", "Al", "Al", "Al", "Al", "Al", "Ga", "Ga", "Ga", "Ga", "Ga", "Ga", "Ga", "Ga", "Ga", "Ga", "Ga"], "cell": [[5.761, 0.0, 0.0], [-2.910677, 11.787965, 0.0], [0.0, 0.0, 20.717532]], "positions": [[0.172089, 1.948775, -0.044149], [0.147026, 1.979303, 2.993425], [0.148571, 1.977294, 5.992662], [0.184871, 1.958202, 9.044316], [2.758013, 2.110435, 2.997934], [2.762828, 2.112978, 5.992662], [2.744614, 2.097893, 9.02199], [0.034415, 5.906559, 0.025157], [0.026855, 5.902782, 3.000634], [0.02595, 5.896006, 5.992662], [0.030186, 5.897768, 8.977809], [2.824216, 5.888506, 2.999749], [2.824373, 5.89196, 5.992662], [2.817368, 5.877403, 8.976664], [0.107277, 9.709165, -0.030078], [0.092193, 9.67785, 2.996849], [0.087495, 9.674987, 5.992662], [0.092665, 9.69525, 8.984877], [2.700424, 9.808737, 2.991654], [2.701752, 9.810671, 5.992662], [2.706511, 9.837416, 8.991918], [4.268842, 0.042339, 1.492727], [4.266325, 0.030011, 4.494497], [4.275386, 0.048411, 7.506291], [1.594984, 3.885463, 1.502048], [1.598847, 3.895765, 4.494497], [1.596486, 3.889435, 7.492035], [1.578234, 3.823496, 10.482856], [4.113348, 3.978546, 1.511278], [4.111105, 3.992489, 4.494497], [4.113081, 3.978001, 7.487247], [-1.261234, 7.815644, 1.50509], [-1.260782, 7.795476, 4.494497], [-1.26129, 7.798012, 7.487692], [-1.261894, 7.814802, 10.462642], [1.25747, 7.907632, 1.49805], [1.251476, 7.8922, 4.494497], [1.254051, 7.899571, 7.491545], [-1.420305, 11.750322, 1.514987], [-1.416002, 11.757954, 4.494497], [-1.410471, 11.765705, 7.476524], [-1.405494, 11.807445, 10.453271], [2.944021, 4.021492, 0.027579], [2.951261, 4.036035, 3.002913], [2.954173, 4.044732, 5.992662], [2.946117, 4.022447, 8.97622], [-0.099937, 7.752599, 3.001013], [-0.10385, 7.743233, 5.992662], [-0.094842, 7.755095, 8.977513], [1.353781, 1.893377, 1.485272], [1.365793, 1.907407, 4.494497], [1.35794, 1.904199, 7.505819], [1.493688, 9.899274, 1.484673], [1.48453, 9.880558, 4.494497], [1.486822, 9.896505, 7.493667], [1.492065, 9.923918, 10.487175], [4.318266, 1.079878, -0.022051], [4.311503, 1.089338, 2.995219], [4.314434, 1.085655, 5.992662], [4.32563, 1.105003, 9.012613], [-1.463106, 10.695844, 3.006252], [-1.464111, 10.702311, 5.992662], [-1.456809, 10.726571, 8.979834], [-0.023081, 4.835732, 1.512526], [-0.021219, 4.838561, 4.494497], [-0.024021, 4.835215, 7.485192], [2.875612, 6.953293, 1.510029], [2.871541, 6.949404, 4.494497], [2.870845, 6.950383, 7.48825], [2.874861, 6.951732, 10.460478], [0.170243, 1.8849, 11.949775], [0.157919, 1.871302, 14.871604], [0.159175, 1.876316, 17.789553], [2.775213, 2.04784, 11.937251], [2.769632, 2.034347, 14.871604], [2.773054, 2.039588, 17.79959], [2.743809, 2.090113, -0.020619], [0.037429, 5.902294, 11.934528], [0.044249, 5.913835, 14.871604], [0.041647, 5.909612, 17.797583], [2.81295, 5.867416, 11.938337], [2.811131, 5.863357, 14.871604], [2.813068, 5.870354, 17.79842], [2.81781, 5.881463, 0.023534], [0.105792, 9.718781, 11.987221], [0.12483, 9.739723, 14.871604], [0.120458, 9.731596, 17.789913], [2.68192, 9.865025, 12.005933], [2.637988, 9.891467, 14.871604], [2.647611, 9.877166, 17.782617], [2.670693, 9.856715, -0.050554], [4.274123, 0.075369, 10.531407], [4.274298, 0.070092, 13.411236], [4.270745, 0.065795, 16.333086], [4.266198, 0.017385, 19.195636], [1.572845, 3.799483, 13.410762], [1.571142, 3.796375, 16.333086], [1.576225, 3.822069, 19.245983], [4.110817, 3.975794, 10.455508], [4.115165, 3.954905, 13.401843], [4.115679, 3.956667, 16.333086], [4.11176, 3.973649, 19.270858], [-1.258236, 7.816415, 13.410365], [-1.259775, 7.835107, 16.333086], [-1.257095, 7.817091, 19.263553], [1.259824, 7.914077, 10.467333], [1.275385, 7.966854, 13.411123], [1.278035, 7.975623, 16.333086], [1.274368, 7.961262, 19.256669], [1.513613, 0.02041, 13.409943], [1.505476, 0.008322, 16.333086], [1.504801, 0.023503, 19.273318], [2.939728, 3.999953, 11.932251], [2.937204, 3.982577, 14.871604], [2.938034, 3.999403, 17.801488], [-0.083372, 7.766913, 11.940937], [-0.06969, 7.78456, 14.871604], [-0.074671, 7.776032, 17.795577], [-0.087034, 7.764893, 0.020352], [1.38007, 1.892759, 10.498245], [1.362971, 1.871848, 13.417108], [1.359475, 1.861633, 16.333086], [1.375952, 1.887218, 19.232086], [1.463353, 9.942906, 13.422392], [1.465246, 9.950975, 16.333086], [1.464079, 9.9173, 19.235879], [4.33278, 1.095133, 11.968841], [4.322882, 1.06915, 14.871604], [4.32575, 1.074193, 17.780585], [-1.467099, 10.733775, 11.938389], [-1.483114, 10.710113, 14.871604], [-1.482055, 10.716886, 17.80618], [-1.47064, 10.708628, 0.011952], [-0.01693, 4.816935, 10.457057], [-0.018555, 4.814898, 13.405206], [-0.018018, 4.812134, 16.333086], [-0.018136, 4.818613, 19.269882], [2.869609, 6.967112, 13.406115], [2.872873, 6.968622, 16.333086], [2.87192, 6.969606, 19.266361]]}}, "run_times": ["r²SCAN relaxation of a strained layer in the DFT code, 2 runs (20 atoms): 26 to 63 s each on 16 vCPUs (AMD EPYC, Intel Xeon).", "r²SCAN bands and permittivity of a strained layer in the DFT code, 2 runs (20 atoms): 60 to 71 s each on 16 vCPUs (AMD EPYC).", "r²SCAN, HSE06, dielectric-dependent hybrid and spin–orbit levels of a strained layer in the DFT code, 2 runs (20 atoms): 65 to 105 s each on 16 vCPUs (AMD EPYC, Intel Xeon).", "r²SCAN relaxation of the superlattice (140 atoms): 108 s on 16 vCPUs (AMD EPYC)."]}